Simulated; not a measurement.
{"formula": "Cu2SiSeS2", "space_group": "Imm2", "property": "doping limits", "method": {"name": "r²SCAN supercells of the charged native defects, at one k-point, corrected for their size, and set against HSE06's band edges", "program": "VASP 6.6.1, with our DFT code for the band edges and the permittivity, and pydefect 0.10.1 for the correction", "known_error": "Where two crystals' limits differed by 0.75 eV or more, the one with the lower value had reached the higher measured carrier density in 26 of 26 p-type pairs, mostly against three oxides, and 36 of 47 n-type ones, and in wide gaps the limits can be too hopeful by 0.7 eV or more."}, "notes": ["The limits are from vacancies of Cu, Si, Se and S; interstitial Cu, Si, Se and S; the antisites S on Cu, S on Si, Se on Cu, Se on Si, Cu on S, Cu on Se, Si on Cu, Cu on Si, Si on S and Si on Se. Net charges are in brackets, with any spin. With its electrons paired, each is taken at its usual charges, or, if it has none, at growing charges of both signs, up to one that is too great for it, and beyond 4 only as far as its ions' full charges lead. Unpaired electrons are tried where one of those states has a level for them. A listed state needn't be the defect's stable one anywhere in the gap, and at a high charge may include carriers that the host traps beside it. The supercell has 54 atoms, and its images lie 11.1 Å apart. There, at one mean-value k-point, away from Γ, VASP relaxed 64 defect structures with PBEsol, and then, with r²SCAN, each defect's best at each charge that it held. A relaxation stops, often at its first step in the second functional, once it is predicted to gain under 4 meV more in the first or 8 meV in the second, and that gain is counted. One that runs out of steps may have up to 50 meV left. The size correction (after Kumagai and Oba) uses a static permittivity of 9.8 to 12.5 by axis.", "A limit is the Fermi level at which the first of these native defects costs nothing, and says nothing of whether a dopant dissolves or is shallow.", "The remaining notes are on the crystal's structure and ground state.", "r²SCAN puts Cu's and Ag's filled d levels too high, so such a compound's gap is typically 0.6 to 1.1 eV too narrow, and can close."], "caution": "Some of these results are doubtful; see the notes after them.", "structure": {"cell": {"a": 3.745, "b": 11.056, "c": 5.371}, "sites": [["Cu", "4d", 0, 0.3252, 0], ["Si", "2a", 0, 0, 0.0602], ["Se", "2b", 0, 0.5, 0.2856], ["S", "4d", 0, 0.1631, 0.2632]], "relaxed_in": "r²SCAN", "starting_structure": "a calculated one, made by putting other elements into a structure from the Materials Project or the Crystallography Open Database and relaxing it with the learned potential PET-OMat"}, "values": {"host_band_gap_eV": 1.26, "p_type_limit_above_valence_band_eV": -0.67, "n_type_limit_below_conduction_band_eV": 0.38, "growth_for_these_limits": "the only one that competing phases leave"}, "ground_state": {"method": "r²SCAN", "program": "our DFT code", "energy_above_hull_meV_per_atom": 5, "magnetic_order": "none"}, "notes_on_the_results": {"notes": ["Aligned by the mean electrostatic potential, HSE06's valence-band top lies 0.69 eV below r²SCAN's, and its conduction-band bottom 0.07 eV above r²SCAN's, whose gap is 0.50 eV with the supercell's settings. The chemical potentials are bounded by the crystal's competing phases, calculated in our DFT code with r²SCAN at 0 K. Any lower form of its own formula is ignored. These energies put the crystal 5 meV per atom above its competing phases of other formulas, which is within the functional's error, so it is taken as level with them, which narrows the chemical potentials' range or fixes them.", "p-type limit: −0.67 eV, counted from the valence-band top into the gap, and so inside the band. Only with the Fermi level there would Si on Cu (3+) cost nothing. This is with chemical potentials, counted from the elements at 0 K, of −0.02 eV for Cu, −0.33 eV for Si, −0.62 eV for Se and −0.99 eV for S, in equilibrium with solid Cu₄Si from our own calculations, solid Cu₅Si₂S₇ (structure by analogy), solid Cu₃SiSe₄ from OQMD and solid SiSe₂ (structure by analogy). The limit depends on how stable solid Cu₅Si₂S₇ and solid Cu₃SiSe₄ really are, for which only a predicted structure was used.", "In that growth, with the Fermi level at the valence-band top, the formation energies, in the order in which the donors would pin it, are 2.02 eV for Si on Cu (3+), 0.94 eV for interstitial Cu (+), 2.16 eV for Si on Cu (2+, spin 1/2), 2.73 eV for interstitial Si (2+), 1.64 eV for Cu on S (+), 2.86 eV for Cu on Se (+), 3.08 eV for Se on Cu (+), 3.20 eV for interstitial Si (+, spin 1/2) and 3.55 eV for S on Cu (+). Si on Cu (3+) has 3 S at 2.20 Å and 1 Se at 2.37 Å, where Cu had 3 S at 2.27 Å and 1 Se at 2.47 Å.", "n-type limit: 0.38 eV, counted from the conduction-band bottom into the gap. With the Fermi level there, the Cu vacancy (−) costs nothing. This is in the same growth. The limit depends on how stable solid Cu₄Si, solid Cu₅Si₂S₇ and solid Cu₃SiSe₄ really are, for which only a predicted structure was used.", "In that growth, with the Fermi level at the conduction-band bottom, the formation energies, in the order in which the acceptors would pin it, are −0.38 eV for the Cu vacancy (−), 0.23 eV for Cu on Si (2−, spin 1/2), 0.79 eV for Cu on Si (3−), 1.68 eV for the Si vacancy (3−, spin 1/2), 1.25 eV for Si on Se (2−), 2.56 eV for the Si vacancy (4−), 2.01 eV for the Se vacancy (2−), 3.01 eV for Cu on Se (3−), 1.02 eV for Si on Se (−, spin 1/2), 2.31 eV for the S vacancy (2−), 1.39 eV for Cu on Se (−), 4.33 eV for Cu on S (3−), 3.07 eV for Si on S (2−), 1.69 eV for the S vacancy (−, spin 1/2), 3.46 eV for Cu on S (2−, spin 1/2), 1.94 eV for the Se vacancy (−, spin 1/2), 4.00 eV for interstitial S (2−), 4.55 eV for interstitial Se (2−), 2.42 eV for Si on S (−, spin 1/2), 2.98 eV for Cu on S (−), 3.40 eV for interstitial S (−, spin 1/2) and 3.94 eV for interstitial Se (−, spin 1/2). Where a defect costs more at a greater charge, by these energies it never takes that charge with the Fermi level in the gap. Around the Cu vacancy (−), its 3 nearest S (at first 2.27 Å away) move about 0.05 Å inwards, and its nearest Se (at first 2.47 Å away) moves about 0.05 Å inwards.", "The S vacancy (2+), the S vacancy (+), the Se vacancy (2+), the Se vacancy (+), interstitial Si (4+), interstitial Si (3+), S on Cu (3+), S on Cu (2+), S on Si (2+), S on Si (+), Se on Cu (3+), Se on Cu (2+), Se on Si (2+), Se on Si (+), Cu on S (3+), Cu on S (2+), Cu on Se (3+) and Cu on Se (2+) are left out, since each doesn't hold that charge here, and takes electrons from the valence band or from distant atoms. Cu on Se (2−) is left out, since it doesn't hold that charge here, and gives electrons to the conduction band or to distant atoms. Whether a defect holds a charge was tested only in PBEsol or r²SCAN, so a state that is left out might be held with the Fermi level between r²SCAN's band edge and HSE06's. The p-type limit lies beyond r²SCAN's own band edge, so such a state could pin the Fermi level sooner. A hole or an electron in a wide orbital that is made of a band's own states is taken to move with that band's edge from r²SCAN to HSE06. The formation energies above include that change, which is 1.38 eV for Cu on Se (+), 0.14 eV for Cu on S (3−) and 0.07 eV for Cu on S (2−, spin 1/2).", "Another form of this crystal is 5 meV per atom lower, so this one may be unstable to a distortion that this supercell can't hold."]}, "run_times": {"this_property": ["Our DFT code, r²SCAN single point (6 atoms, 72 k-points): 6 s on 4 vCPUs (Intel Xeon 6975P-C).", "Our DFT code, HSE06 single point with band energies (6 atoms, 135 k-points, bands at 1 k-point): 36 s on 16 vCPUs (AMD EPYC).", "Our DFT code, r²SCAN single point with band energies (6 atoms, 243 k-points, bands at 4 k-points): 10 s on 4 vCPUs (AMD EPYC).", "Our DFT code, r²SCAN DFPT Γ-point phonons, permittivity and Born charges with their ground state (6 atoms, 320 k-points, further k-points of its own for the field's response): 2.4 min on 4 vCPUs (Intel Xeon 6975P-C).", "pydefect, finite-size charge corrections, 95 runs: 2 to 4 s each on 4 vCPUs, summing to 4.1 min.", "Its runs, timed or not, include those on the perfect crystal, and any on an element, but not those behind its hull of competing phases."]}}